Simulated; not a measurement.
{"formula": "CuMnGeS4", "space_group": "Imma", "property": "band gap", "method": {"name": "HSE06, without phonons or spin–orbit coupling", "program": "dft", "known_error": "In our tests HSE06 left no gap in two magnets that are measured to have one of about 1 eV or more."}, "notes": ["The calculation keeps the crystal's symmetry, so it could miss a gap that needs orbitals or charges to order, or atoms to pair.", "The remaining notes are on the crystal's structure and ground state.", "Without a U, r²SCAN can turn an insulating sulfide or selenide with moments into a metal, as r²SCAN did GaV₄S₈ in our tests, though most such metals had no gap in HSE06 either.", "r²SCAN can give a metal moments that are too large, or that the real one lacks, and can choose the wrong order."], "values": {"band_gap_eV": 0.0}, "structure": {"cell": {"a": 7.064, "b": 7.102, "c": 9.876}, "sites": [["Cu", "4e", 0, 0.25, 0.6307], ["Mn", "4c", 0.25, 0.25, 0.25], ["Ge", "4a", 0, 0, 0], ["S", "8h", 0, 0.0142, 0.2433], ["S", "8i", 0.2409, 0.25, 0.0081]], "relaxed_in": "r²SCAN", "starting_structure": "a calculated one from the Alexandria database"}, "ground_state": {"method": "r²SCAN", "program": "dft", "energy_above_hull_meV_per_atom": 52, "band_gap_eV": 0.0, "magnetic_order": "ferromagnetic"}, "notes_on_the_results": {"notes": ["It isn't counted as a half-metal in HSE06: the minority spin has a gap of 0.51 eV, but the Fermi level lies at or beyond its upper edge."]}, "run_times": {"this_property": ["HSE06 single point with band energies, 2 runs (14 atoms, 4×4×4 k-mesh, bands at 10 k-points, spin-polarised): 6.4 to 7.6 min each on 16 vCPUs (AMD EPYC).", "PBEsol+U single point, 2 runs (14 atoms, 2×2×2 k-mesh, spin-polarised): 7 to 9 s each on 4 vCPUs (AMD EPYC).", "PBEsol+U search for the lowest filling of the orbitals (14 atoms, 2×2×2 k-mesh, spin-polarised, light settings): 9 s on 4 vCPUs (AMD EPYC).", "Together these used 3.8 vCPU-hours."]}}